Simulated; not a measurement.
{"formula": "NaCaRhCl6", "space_group": "P-31c", "property": "spin–orbit splittings at the band edges", "method": {"name": "r²SCAN with spin–orbit coupling", "program": "dft", "known_error": "In our tests on 11 semiconductors with no atom heavier than tellurium, r²SCAN's split-off energies were typically 5% under the measured ones (in Carrier and Wei, arXiv:cond-mat/0403409), while its gaps are usually too narrow, and its spin splittings have had only one test against measurement (Sakano et al., arXiv:1205.3005)."}, "notes": ["The bands, and so the gap, were made self-consistent with spin–orbit coupling, with no atom moved.", "The crystal has an inversion, which with time reversal keeps every level twofold, so no band's spins are split.", "Coordinates of k are in the reciprocal axes of the conventional cell.", "The remaining notes are on the crystal's structure and ground state.", "In our tests on compounds of Rh, Ir, Pd, Pt or Au with oxygen or a halogen, the gap in r²SCAN+rVV10 was typically 30 to 50% narrower than HSE06's, which may itself be too wide."], "structure": {"cell": {"a": 6.548, "c": 11.671}, "sites": [["Na", "2b", 0, 0, 0], ["Ca", "2c", "1/3", "2/3", 0.25], ["Rh", "2d", "2/3", "1/3", 0.25], ["Cl", "12i", 0.0417, 0.3764, 0.6309]], "relaxed_in": "r²SCAN+rVV10", "starting_structure": "a calculated one from the Alexandria database"}, "values": {"r²SCAN_gap_without_the_coupling_eV": 2.16, "r²SCAN_gap_with_the_coupling_eV": 2.14, "valence_top_at": "near k = (0.5, −0.17, 0.33)", "conduction_bottom_at": "near k = (0.67, −0.33, 0.38)", "valence_spin_splitting_meV": 0, "valence_spin_splitting_coefficient_α_eV_Å": 0, "conduction_spin_splitting_meV": 0, "conduction_spin_splitting_coefficient_α_eV_Å": 0}, "ground_state": {"method": "r²SCAN+rVV10", "program": "dft", "energy_above_hull_meV_per_atom": 37, "magnetic_order": "none"}, "notes_on_the_results": {"notes": ["Without the coupling, neither edge is a threefold level that lies clear of the other bands, so no split-off energy is given."]}, "run_times": {"this_property": ["r²SCAN single point, 2 runs (18 atoms): 6 s (32 k-points) and 23 s (144 k-points) on 4 vCPUs.", "r²SCAN single point with band energies, 2 runs (18 atoms, 32 k-points): 5 s (bands at 25 k-points) and 11 s (bands at 32 k-points) on 16 vCPUs.", "r²SCAN single point with band energies (18 atoms, 32 k-points, bands at 15 k-points): 13 s on 4 vCPUs (AMD EPYC).", "r²SCAN+SOC single point with band energies (18 atoms, 32 k-points, with a search for the band edges over many further k-points): 20 s on 16 vCPUs (Intel Xeon).", "Together these used 12 vCPU-minutes."]}}